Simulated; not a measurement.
{"formula": "Ba2LaPaS6", "space_group": "P2_1/c", "property": "electric field gradients and quadrupole couplings", "method": {"name": "r²SCAN+rVV10", "program": "dft", "known_error": "In our tests on 74 crystals, 83 quadrupole couplings of various elements lay typically 10% from the measured ones, and within 25% four times in five, though small ones can be far off."}, "notes": ["The gradients are for atoms at rest. Vzz is the tensor's principal value of largest size. A coupling is the size of eQVzz/h, for the isotope's tabulated quadrupole moment Q (Stone, IAEA, INDC(NDS)-0833, 2021). A site's number counts its element's sites in the structure's order. The gradients are calculated with harder PAW data than usual, which can change the gradients at elements other than Pa by about a tenth.", "Spin–orbit coupling is left out, which can move the gradients at and beside Pa. In our tests it moved some heavy elements' by next to nothing, and Bi's in Bi₂Se₃ by over half.", "The remaining notes are on the crystal's structure and ground state.", "Few compounds of Pa have been made, so a missing competing phase is likelier than usual.", "The gap in r²SCAN+rVV10 is typically 20 to 30% too narrow, by our tests.", "With spin–orbit coupling a gap in r²SCAN+rVV10 is usually too narrow, so it needn't be nearer the real one than the gap without."], "caution": "Some of these results are doubtful; see the notes after them.", "structure": {"cell": {"a": 7.258, "b": 7.633, "c": 12.734, "beta": 124.66}, "sites": [["Ba", "4e", 0.2701, 0.0684, 0.7497], ["La", "2a", 0, 0, 0], ["Pa", "2d", 0.5, 0, 0.5], ["S", "4e", 0.159, 0.0305, 0.2602], ["S", "4e", 0.2567, 0.6888, 0.0508], ["S", "4e", 0.3698, 0.2095, 0.0547]], "relaxed_in": "r²SCAN+rVV10", "starting_structure": "a calculated one from the Alexandria database"}, "values": {"sites": {"Ba": {"Vzz_1e21_V_per_m2": -5.24, "asymmetry": 0.26, "isotope": "137Ba", "quadrupole_coupling_size_MHz": 29.9, "highest_NQR_line_MHz": 15.1}, "La": {"Vzz_1e21_V_per_m2": -1.79, "asymmetry": 0.87, "isotope": "139La", "quadrupole_coupling_size_MHz": 8.91, "highest_NQR_line_MHz": 1.75}, "Pa": {"Vzz_1e21_V_per_m2": -3.54, "asymmetry": 0.98}, "S1": {"Vzz_1e21_V_per_m2": -0.92, "asymmetry": 0.75, "isotope": "33S", "quadrupole_coupling_size_MHz": 1.55, "highest_NQR_line_MHz": 0.845}, "S2": {"Vzz_1e21_V_per_m2": 1.93, "asymmetry": 0.34, "isotope": "33S", "quadrupole_coupling_size_MHz": 3.25, "highest_NQR_line_MHz": 1.65}, "S3": {"Vzz_1e21_V_per_m2": 1.89, "asymmetry": 0.6, "isotope": "33S", "quadrupole_coupling_size_MHz": 3.18, "highest_NQR_line_MHz": 1.68}}}, "ground_state": {"method": "r²SCAN+rVV10", "program": "dft", "energy_above_hull_meV_per_atom": 0, "magnetic_order": "none"}, "notes_on_the_results": {"notes": ["Where the asymmetry is near 1, Vzz's sign and axis say little."]}, "run_times": {"this_property": ["r²SCAN+rVV10 single point with electric field gradients (20 atoms, 72 k-points, 800 eV cutoff): 55 s on 16 vCPUs (AMD EPYC)."]}}